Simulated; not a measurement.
{"material": "amorphous Al₀.₈Ca₀.₂O₀.₈₅N₀.₃₇ on 4H-SiC", "family": "amorphous insulators on GaN and silicon carbide", "design": {"channel": "4H-SiC", "host": "Al", "guest": "Ca", "share": 0.2, "nitrogen": 0.3}, "what": "one periodic stack of amorphous Al₀.₈Ca₀.₂O₀.₈₅N₀.₃₇ and 4H-SiC(0001), with two interfaces", "formula": "Al43Ca11C120H24N23O53Si120", "method": "Quenched from the melt with the learned potential PET-MAD, and partly relaxed in r²SCAN with the channel's inner planes held. The barriers use this stack's line-up, HSE06 edges for the channel, and dielectric-dependent PBE0 edges for the vibrating glass. The channel is two mirrored halves, whose backs are capped with hydrogen and face each other across a gap.", "check_against_measurements": {"summary": "Barriers for holes were compared with 18 photoemission values from three groups, mostly of simple oxides on GaN. A change of insulator within one group's values was 0.63 eV off, against 1.03 eV for predicting no change, but among the metal oxides alone it was hardly better than predicting no change. Barriers for electrons failed the same check (1.6 eV off, no better than no change), and oxynitrides, the interface's own dipole and the other properties are unchecked.", "properties": {"barrier for holes": {"bar": "missed, with an error in a change of 0.63 eV, where 0.5 was allowed and predicting no change gives 1.03", "least_change_taken_as_resolved": "0.65 eV"}}, "failed": {"barrier for electrons": "an error in a change of 1.63 eV, against a bar of 0.50 and 1.60 for predicting no change"}}, "known_limit": "Against 12 measured cases on GaN and SiC, ten of this method's conduction edges were within about 0.8 eV, as often high as low. MgO's was about 3 eV too low, and that of an oxide of Al and Ti 1.5 eV too high. So a change in the barrier for electrons between insulators was no better than predicting none.", "caveats": ["By our own rule, a cell is partly crystallised if its cations' strongest Bragg peak is over half a perfect crystal's. Glassy ones have 0.15 to 0.4 of it, and some lie between.", "The hybrid's gaps of these glasses can miss those of real films by about 2 eV either way. Silica's is 9.9 eV against a measured 8.9 (Afanas'ev and Stesmans, 2000), and MgO's barriers on GaN are 2.3 eV for holes and 0.1 for electrons, against a measured 1.2 and 2.8 (Supardan and colleagues, 2019)."], "against_photoemission": "This very pair wasn't compared. In the check's Al₂O₃ on 4H-SiC, the insulator's conduction edge over the channel's valence edge is 0.82 eV below one group's measured value, and the barrier for holes is 0.71 eV above one group's measured value. Nitrogen moves the valence edge, and this design may miss by another amount.", "quench_ps": 13.8, "partly_crystallised": false, "strongest_bragg_peak_of_the_cations": 0.256, "barriers_ev": {"electrons": 0.977, "holes": 0.89}, "r2scan_gap_at_one_k_point_ev": 1.848, "largest_force_left_ev_angstrom": 0.053, "structure_from_learned_potential": {"lattice_angstrom": [[9.228, 5.328, 0.0], [-9.228, 5.328, 0.0], [0.0, 0.0, 46.834]], "sites_fractional": [["Si", 0.0007, 0.5013, 0.5858], ["Si", 0.1649, 0.8333, 0.5854], ["Si", 0.9979, 0.9981, 0.5862], ["Si", 0.1668, 0.3341, 0.5837], ["Si", 0.3333, 0.6675, 0.583], ["Si", 0.3375, 0.1686, 0.5869], ["Si", 0.5005, 0.5001, 0.5863], ["Si", 0.6681, 0.8322, 0.583], ["Si", 0.5014, 1.0, 0.5833], ["Si", 0.6662, 0.3381, 0.5862], ["Si", 0.8348, 0.6672, 0.5866], ["Si", 0.8312, 0.1683, 0.5845], ["C", 0.1654, 0.6665, 0.5714], ["C", 0.3337, 0.0002, 0.5725], ["C", 0.1672, 0.1658, 0.5733], ["C", 0.3337, 0.5001, 0.5711], ["C", 0.5014, 0.8339, 0.5707], ["C", 0.5009, 0.3348, 0.5719], ["C", 0.6674, 0.6658, 0.5717], ["C", 0.8334, 0.0027, 0.5718], ["C", 0.6663, 0.1699, 0.5719], ["C", 0.8344, 0.5006, 0.5725], ["C", 0.0, 0.8343, 0.5718], ["C", 0.9987, 0.3332, 0.5719], ["Si", 0.1656, 0.6663, 0.5312], ["Si", 0.3331, 0.0002, 0.5316], ["Si", 0.167, 0.1662, 0.5319], ["Si", 0.3337, 0.4998, 0.5311], ["Si", 0.5001, 0.8332, 0.5306], ["Si", 0.5004, 0.3338, 0.5317], ["Si", 0.6668, 0.666, 0.5315], ["Si", 0.8337, 0.0006, 0.5312], ["Si", 0.6666, 0.1678, 0.5312], ["Si", 0.8334, 0.5003, 0.5318], ["Si", 0.9998, 0.8333, 0.5317], ["Si", 0.9996, 0.3335, 0.5312], ["C", 0.1667, 0.5, 0.5181], ["C", 0.3333, 0.8333, 0.5181], ["C", 0.1667, 1.0, 0.5181], ["C", 0.3333, 0.3333, 0.5181], ["C", 0.5, 0.6667, 0.5181], ["C", 0.5, 0.1667, 0.5181], ["C", 0.6667, 0.5, 0.5181], ["C", 0.8333, 0.8333, 0.5181], ["C", 0.6667, 1.0, 0.5181], ["C", 0.8333, 0.3333, 0.5181], ["C", 0.0, 0.6667, 0.5181], ["C", 0.0, 0.1667, 0.5181], ["Si", 0.1667, 0.5, 0.4776], ["Si", 0.3333, 0.8333, 0.4776], ["Si", 0.1667, 1.0, 0.4776], ["Si", 0.3333, 0.3333, 0.4776], ["Si", 0.5, 0.6667, 0.4776], ["Si", 0.5, 0.1667, 0.4776], ["Si", 0.6667, 0.5, 0.4776], ["Si", 0.8333, 0.8333, 0.4776], ["Si", 0.6667, 1.0, 0.4776], ["Si", 0.8333, 0.3333, 0.4776], ["Si", 0.0, 0.6667, 0.4776], ["Si", 0.0, 0.1667, 0.4776], ["C", 0.1667, 0.6667, 0.4642], ["C", 0.3333, 0.0, 0.4642], ["C", 0.1667, 0.1667, 0.4642], ["C", 0.3333, 0.5, 0.4642], ["C", 0.5, 0.8333, 0.4642], ["C", 0.5, 0.3333, 0.4642], ["C", 0.6667, 0.6667, 0.4642], ["C", 0.8333, 0.0, 0.4642], ["C", 0.6667, 0.1667, 0.4642], ["C", 0.8333, 0.5, 0.4642], ["C", 0.0, 0.8333, 0.4642], ["C", 0.0, 0.3333, 0.4642], ["Si", 0.1667, 0.6667, 0.4238], ["Si", 0.3333, 0.0, 0.4238], ["Si", 0.1667, 0.1667, 0.4238], ["Si", 0.3333, 0.5, 0.4238], ["Si", 0.5, 0.8333, 0.4238], ["Si", 0.5, 0.3333, 0.4238], ["Si", 0.6667, 0.6667, 0.4238], ["Si", 0.8333, 0.0, 0.4238], ["Si", 0.6667, 0.1667, 0.4238], ["Si", 0.8333, 0.5, 0.4238], ["Si", 0.0, 0.8333, 0.4238], ["Si", 0.0, 0.3333, 0.4238], ["C", 1.0, 0.5, 0.4105], ["C", 0.1667, 0.8333, 0.4105], ["C", 0.0, 0.0, 0.4105], ["C", 0.1667, 0.3333, 0.4105], ["C", 0.3333, 0.6667, 0.4105], ["C", 0.3333, 0.1667, 0.4105], ["C", 0.5, 0.5, 0.4105], ["C", 0.6667, 0.8333, 0.4105], ["C", 0.5, 1.0, 0.4105], ["C", 0.6667, 0.3333, 0.4105], ["C", 0.8333, 0.6667, 0.4105], ["C", 0.8333, 0.1667, 0.4105], ["Si", 1.0, 0.5, 0.3701], ["Si", 0.1667, 0.8333, 0.3701], ["Si", 0.0, 0.0, 0.3701], ["Si", 0.1667, 0.3333, 0.3701], ["Si", 0.3333, 0.6667, 0.3701], ["Si", 0.3333, 0.1667, 0.3701], ["Si", 0.5, 0.5, 0.3701], ["Si", 0.6667, 0.8333, 0.3701], ["Si", 0.5, 1.0, 0.3701], ["Si", 0.6667, 0.3333, 0.3701], ["Si", 0.8333, 0.6667, 0.3701], ["Si", 0.8333, 0.1667, 0.3701], ["C", 0.1667, 0.6667, 0.3566], ["C", 0.3333, 0.0, 0.3566], ["C", 0.1667, 0.1667, 0.3566], ["C", 0.3333, 0.5, 0.3566], ["C", 0.5, 0.8333, 0.3566], ["C", 0.5, 0.3333, 0.3566], ["C", 0.6667, 0.6667, 0.3566], ["C", 0.8333, 0.0, 0.3566], ["C", 0.6667, 0.1667, 0.3566], ["C", 0.8333, 0.5, 0.3566], ["C", 0.0, 0.8333, 0.3566], ["C", 0.0, 0.3333, 0.3566], ["H", 0.1667, 0.6667, 0.3338], ["H", 0.3333, 0.0, 0.3338], ["H", 0.1667, 0.1667, 0.3338], ["H", 0.3333, 0.5, 0.3338], ["H", 0.5, 0.8333, 0.3338], ["H", 0.5, 0.3333, 0.3338], ["H", 0.6667, 0.6667, 0.3338], ["H", 0.8333, 0.0, 0.3338], ["H", 0.6667, 0.1667, 0.3338], ["H", 0.8333, 0.5, 0.3338], ["H", 0.0, 0.8333, 0.3338], ["H", 0.0, 0.3333, 0.3338], ["Si", 0.0042, 0.5019, 0.9974], ["Si", 0.1671, 0.8355, 0.9993], ["Si", 0.001, 0.0046, 0.0003], ["Si", 0.171, 0.3401, 0.9994], ["Si", 0.3395, 0.673, 0.9986], ["Si", 0.3342, 0.1683, 0.0009], ["Si", 0.5, 0.4999, 0.9987], ["Si", 0.6695, 0.8307, 0.0025], ["Si", 0.5023, 0.0057, 0.9985], ["Si", 0.6701, 0.3399, 0.002], ["Si", 0.8349, 0.6702, 0.9986], ["Si", 0.8286, 0.1632, 0.0001], ["C", 0.1691, 0.6688, 0.0118], ["C", 0.3341, 0.0016, 0.0128], ["C", 0.1678, 0.1703, 0.0133], ["C", 0.3364, 0.5049, 0.0128], ["C", 0.5031, 0.8381, 0.0131], ["C", 0.4994, 0.3347, 0.0136], ["C", 0.6665, 0.6629, 0.0135], ["C", 0.8357, 0.0013, 0.0141], ["C", 0.6673, 0.17, 0.014], ["C", 0.8401, 0.5062, 0.0128], ["C", 0.0008, 0.8374, 0.0127], ["C", 0.9997, 0.3336, 0.012], ["Si", 0.1669, 0.6667, 0.053], ["Si", 0.3338, 0.0002, 0.0535], ["Si", 0.1666, 0.1672, 0.0539], ["Si", 0.334, 0.5011, 0.0533], ["Si", 0.4999, 0.8341, 0.0536], ["Si", 0.4995, 0.3335, 0.0539], ["Si", 0.6662, 0.6651, 0.0538], ["Si", 0.8343, 0.0006, 0.0542], ["Si", 0.6667, 0.1669, 0.0539], ["Si", 0.8354, 0.5015, 0.0534], ["Si", 0.9999, 0.834, 0.0535], ["Si", 0.9998, 0.3338, 0.0531], ["C", 0.1667, 0.5, 0.0671], ["C", 0.3333, 0.8333, 0.0671], ["C", 0.1667, 1.0, 0.0671], ["C", 0.3333, 0.3333, 0.0671], ["C", 0.5, 0.6667, 0.0671], ["C", 0.5, 0.1667, 0.0671], ["C", 0.6667, 0.5, 0.0671], ["C", 0.8333, 0.8333, 0.0671], ["C", 0.6667, 1.0, 0.0671], ["C", 0.8333, 0.3333, 0.0671], ["C", 0.0, 0.6667, 0.0671], ["C", 0.0, 0.1667, 0.0671], ["Si", 0.1667, 0.5, 0.1075], ["Si", 0.3333, 0.8333, 0.1075], ["Si", 0.1667, 1.0, 0.1075], ["Si", 0.3333, 0.3333, 0.1075], ["Si", 0.5, 0.6667, 0.1075], ["Si", 0.5, 0.1667, 0.1075], ["Si", 0.6667, 0.5, 0.1075], ["Si", 0.8333, 0.8333, 0.1075], ["Si", 0.6667, 1.0, 0.1075], ["Si", 0.8333, 0.3333, 0.1075], ["Si", 0.0, 0.6667, 0.1075], ["Si", 0.0, 0.1667, 0.1075], ["C", 0.1667, 0.6667, 0.121], ["C", 0.3333, 0.0, 0.121], ["C", 0.1667, 0.1667, 0.121], ["C", 0.3333, 0.5, 0.121], ["C", 0.5, 0.8333, 0.121], ["C", 0.5, 0.3333, 0.121], ["C", 0.6667, 0.6667, 0.121], ["C", 0.8333, 0.0, 0.121], ["C", 0.6667, 0.1667, 0.121], ["C", 0.8333, 0.5, 0.121], ["C", 0.0, 0.8333, 0.121], ["C", 0.0, 0.3333, 0.121], ["Si", 0.1667, 0.6667, 0.1613], ["Si", 0.3333, 0.0, 0.1613], ["Si", 0.1667, 0.1667, 0.1613], ["Si", 0.3333, 0.5, 0.1613], ["Si", 0.5, 0.8333, 0.1613], ["Si", 0.5, 0.3333, 0.1613], ["Si", 0.6667, 0.6667, 0.1613], ["Si", 0.8333, 0.0, 0.1613], ["Si", 0.6667, 0.1667, 0.1613], ["Si", 0.8333, 0.5, 0.1613], ["Si", 0.0, 0.8333, 0.1613], ["Si", 0.0, 0.3333, 0.1613], ["C", 1.0, 0.5, 0.1746], ["C", 0.1667, 0.8333, 0.1746], ["C", 0.0, 0.0, 0.1746], ["C", 0.1667, 0.3333, 0.1746], ["C", 0.3333, 0.6667, 0.1746], ["C", 0.3333, 0.1667, 0.1746], ["C", 0.5, 0.5, 0.1746], ["C", 0.6667, 0.8333, 0.1746], ["C", 0.5, 1.0, 0.1746], ["C", 0.6667, 0.3333, 0.1746], ["C", 0.8333, 0.6667, 0.1746], ["C", 0.8333, 0.1667, 0.1746], ["Si", 1.0, 0.5, 0.215], ["Si", 0.1667, 0.8333, 0.215], ["Si", 0.0, 0.0, 0.215], ["Si", 0.1667, 0.3333, 0.215], ["Si", 0.3333, 0.6667, 0.215], ["Si", 0.3333, 0.1667, 0.215], ["Si", 0.5, 0.5, 0.215], ["Si", 0.6667, 0.8333, 0.215], ["Si", 0.5, 1.0, 0.215], ["Si", 0.6667, 0.3333, 0.215], ["Si", 0.8333, 0.6667, 0.215], ["Si", 0.8333, 0.1667, 0.215], ["C", 0.1667, 0.6667, 0.2285], ["C", 0.3333, 0.0, 0.2285], ["C", 0.1667, 0.1667, 0.2285], ["C", 0.3333, 0.5, 0.2285], ["C", 0.5, 0.8333, 0.2285], ["C", 0.5, 0.3333, 0.2285], ["C", 0.6667, 0.6667, 0.2285], ["C", 0.8333, 0.0, 0.2285], ["C", 0.6667, 0.1667, 0.2285], ["C", 0.8333, 0.5, 0.2285], ["C", 0.0, 0.8333, 0.2285], ["C", 0.0, 0.3333, 0.2285], ["H", 0.1667, 0.6667, 0.2514], ["H", 0.3333, 0.0, 0.2514], ["H", 0.1667, 0.1667, 0.2514], ["H", 0.3333, 0.5, 0.2514], ["H", 0.5, 0.8333, 0.2514], ["H", 0.5, 0.3333, 0.2514], ["H", 0.6667, 0.6667, 0.2514], ["H", 0.8333, 0.0, 0.2514], ["H", 0.6667, 0.1667, 0.2514], ["H", 0.8333, 0.5, 0.2514], ["H", 0.0, 0.8333, 0.2514], ["H", 0.0, 0.3333, 0.2514], ["Ca", 0.1024, 0.7602, 0.8833], ["Ca", 0.212, 0.1457, 0.7622], ["N", 0.7324, 0.4692, 0.7954], ["O", 0.3982, 0.6573, 0.7736], ["O", 0.7961, 0.2484, 0.811], ["O", 0.0146, 0.2858, 0.672], ["Al", 0.3132, 0.23, 0.6993], ["O", 0.1682, 0.0873, 0.683], ["N", 0.8714, 0.9969, 0.8092], ["O", 0.348, 0.6789, 0.9636], ["Al", 0.2423, 0.1395, 0.8901], ["N", 0.2375, 0.6094, 0.9093], ["N", 0.8335, 0.6669, 0.6229], ["O", 0.8575, 0.5025, 0.6762], ["O", 0.0122, 0.0211, 0.9621], ["O", 0.1551, 0.9858, 0.9126], ["N", 0.3397, 0.6736, 0.62], ["Al", 0.6432, 0.9544, 0.9514], ["Ca", 0.4775, 0.5525, 0.8767], ["Al", 0.9763, 0.5652, 0.7067], ["N", 0.7481, 0.1539, 0.8688], ["N", 0.0111, 0.2908, 0.9164], ["O", 0.1611, 0.351, 0.6194], ["Ca", 0.0949, 0.87, 0.6706], ["Al", 0.3379, 0.334, 0.947], ["O", 0.5111, 0.7773, 0.8243], ["N", 0.5392, 0.2312, 0.8275], ["Al", 0.8258, 0.6718, 0.8038], ["O", 0.0369, 0.2922, 0.8259], ["Al", 0.1705, 0.9999, 0.949], ["O", 0.6687, 0.9043, 0.7572], ["Al", 0.3908, 0.8292, 0.8396], ["O", 0.4731, 0.3469, 0.6773], ["N", 0.5858, 0.8631, 0.917], ["Al", 0.8378, 0.5119, 0.6395], ["Al", 0.5829, 0.9907, 0.6934], ["O", 0.4309, 0.6502, 0.7182], ["N", 0.7214, 0.8303, 0.8658], ["O", 0.686, 0.7161, 0.8008], ["O", 0.3162, 0.1662, 0.9643], ["Al", 0.164, 0.4042, 0.6929], ["Ca", 0.5765, 0.6443, 0.6842], ["Ca", 0.8348, 0.5189, 0.9336], ["N", 0.6651, 0.3381, 0.6246], ["Ca", 0.1879, 0.484, 0.7541], ["O", 0.0384, 0.7479, 0.7141], ["Al", 0.4872, 0.3324, 0.6396], ["N", 0.435, 0.8991, 0.7224], ["Al", 0.5861, 0.4255, 0.8239], ["Al", 0.8889, 0.3081, 0.8445], ["Al", 0.6508, 0.2581, 0.795], ["N", 0.5197, 0.0194, 0.9619], ["O", 0.7472, 0.093, 0.7119], ["Al", 0.9941, 0.19, 0.9479], ["O", 0.2576, 0.4324, 0.8605], ["N", 0.1752, 0.34, 0.9621], ["Al", 0.1645, 0.5235, 0.873], ["N", 0.5915, 0.1507, 0.7618], ["Al", 0.347, 0.7293, 0.6944], ["O", 0.1239, 0.527, 0.7108], ["Al", 0.6563, 0.9497, 0.8813], ["Al", 0.0484, 0.8411, 0.7454], ["Al", 0.4069, 0.0315, 0.744], ["Al", 0.6534, 0.1669, 0.637], ["Al", 0.9076, 0.1801, 0.801], ["O", 0.2256, 0.6825, 0.8498], ["N", 0.9667, 0.4487, 0.8713], ["Al", 0.8074, 0.7133, 0.8648], ["O", 0.8448, 0.4623, 0.7334], ["Al", 0.8666, 0.2906, 0.8967], ["O", 0.6744, 0.3465, 0.9672], ["Al", 0.4877, 0.7825, 0.7451], ["Al", 0.5592, 0.1368, 0.8613], ["Al", 0.4904, 0.6312, 0.8013], ["Al", 0.3948, 0.744, 0.9285], ["Al", 0.0242, 0.9912, 0.8312], ["O", 0.7236, 0.2851, 0.9171], ["N", 0.8114, 0.14, 0.9626], ["O", 0.5283, 0.9978, 0.6189], ["O", 0.6677, 0.8322, 0.619], ["Al", 0.8255, 0.826, 0.6367], ["O", 0.8726, 0.6944, 0.8985], ["O", 0.3077, 0.5153, 0.67], ["O", 0.2213, 0.3165, 0.7179], ["N", 0.9497, 0.7863, 0.8348], ["Ca", 0.1361, 0.7403, 0.8036], ["O", 0.104, 0.1156, 0.8644], ["Al", 0.8532, 0.9631, 0.7685], ["O", 0.3677, 0.1114, 0.869], ["O", 0.6808, 0.8309, 0.9679], ["Ca", 0.8143, 0.8165, 0.9306], ["O", 0.8933, 0.1626, 0.764], ["O", 0.0145, 0.5007, 0.9618], ["O", 0.3936, 0.1776, 0.7267], ["O", 0.4869, 0.4791, 0.9637], ["O", 0.6602, 0.5405, 0.8539], ["O", 0.8258, 0.8325, 0.6731], ["O", 0.0448, 0.5269, 0.7798], ["O", 0.1661, 0.8213, 0.6201], ["Al", 0.3427, 0.0998, 0.8289], ["Ca", 0.9486, 0.054, 0.6992], ["Al", 0.1286, 0.4629, 0.9369], ["O", 0.1644, 0.8512, 0.9646], ["Al", 0.7147, 0.0925, 0.7484], ["N", 0.522, 0.828, 0.672], ["O", 0.4944, 0.9447, 0.8667], ["O", 0.6022, 0.138, 0.6719], ["O", 0.3555, 0.1754, 0.6212], ["N", 0.9866, 0.9704, 0.7452], ["Al", 0.183, 0.2733, 0.8395], ["Al", 0.998, 0.3266, 0.6375], ["Al", 0.8843, 0.5171, 0.7688], ["O", 0.8354, 0.6778, 0.964], ["Ca", 0.6464, 0.3081, 0.7079], ["O", 0.3379, 0.3019, 0.9105], ["N", 0.005, 0.5008, 0.6242], ["O", 0.212, 0.7303, 0.671], ["N", 0.2031, 0.137, 0.8144], ["N", 0.4822, 0.487, 0.6227], ["Al", 0.3295, 0.5025, 0.6341], ["O", 0.9734, 0.9809, 0.6205], ["O", 0.3328, 0.9326, 0.8205], ["Al", 0.7089, 0.8535, 0.8274], ["O", 0.9447, 0.7117, 0.7735], ["Al", 0.5105, 0.8313, 0.635], ["Al", 0.6708, 0.2011, 0.9501], ["Al", 0.1785, 0.6769, 0.6359], ["O", 0.2304, 0.9361, 0.7603], ["O", 0.4417, 0.4594, 0.8142], ["O", 0.8277, 0.187, 0.6213]]}, "structure_after_r2scan": {"lattice_angstrom": [[9.228, 5.328, 0.0], [-9.228, 5.328, 0.0], [0.0, 0.0, 46.834]], "sites_fractional": [["Si", 0.9996, 0.4995, 0.5858], ["Si", 0.1644, 0.832, 0.5856], ["Si", 0.9967, 0.9962, 0.5863], ["Si", 0.1656, 0.3322, 0.5837], ["Si", 0.3325, 0.6659, 0.5831], ["Si", 0.3357, 0.1664, 0.5867], ["Si", 0.4989, 0.4982, 0.5866], ["Si", 0.6676, 0.831, 0.583], ["Si", 0.5002, 0.9979, 0.5833], ["Si", 0.6643, 0.3356, 0.5862], ["Si", 0.8341, 0.6658, 0.5868], ["Si", 0.8298, 0.1659, 0.5843], ["C", 0.1647, 0.6652, 0.5714], ["C", 0.3328, 0.9986, 0.5725], ["C", 0.166, 0.1644, 0.5733], ["C", 0.3327, 0.4986, 0.5712], ["C", 0.5006, 0.8324, 0.5707], ["C", 0.4996, 0.3333, 0.5718], ["C", 0.6666, 0.6645, 0.5718], ["C", 0.8326, 0.0012, 0.5717], ["C", 0.665, 0.1679, 0.5718], ["C", 0.8332, 0.4988, 0.5725], ["C", 0.9997, 0.8329, 0.5719], ["C", 0.9977, 0.3315, 0.5718], ["Si", 0.1655, 0.666, 0.5313], ["Si", 0.3329, 0.9999, 0.5317], ["Si", 0.1667, 0.1658, 0.532], ["Si", 0.3336, 0.4995, 0.5311], ["Si", 0.5, 0.8329, 0.5306], ["Si", 0.5002, 0.3337, 0.5317], ["Si", 0.6666, 0.6656, 0.5316], ["Si", 0.8335, 0.0004, 0.5313], ["Si", 0.6663, 0.1674, 0.5312], ["Si", 0.8332, 0.5, 0.5319], ["Si", 0.9998, 0.8331, 0.5318], ["Si", 0.9993, 0.3331, 0.5312], ["C", 0.1667, 0.5, 0.5181], ["C", 0.3333, 0.8333, 0.5181], ["C", 0.1667, 1.0, 0.5181], ["C", 0.3333, 0.3333, 0.5181], ["C", 0.5, 0.6667, 0.5181], ["C", 0.5, 0.1667, 0.5181], ["C", 0.6667, 0.5, 0.5181], ["C", 0.8333, 0.8333, 0.5181], ["C", 0.6667, 1.0, 0.5181], ["C", 0.8333, 0.3333, 0.5181], ["C", 0.0, 0.6667, 0.5181], ["C", 0.0, 0.1667, 0.5181], ["Si", 0.1667, 0.5, 0.4776], ["Si", 0.3333, 0.8333, 0.4776], ["Si", 0.1667, 1.0, 0.4776], ["Si", 0.3333, 0.3333, 0.4776], ["Si", 0.5, 0.6667, 0.4776], ["Si", 0.5, 0.1667, 0.4776], ["Si", 0.6667, 0.5, 0.4776], ["Si", 0.8333, 0.8333, 0.4776], ["Si", 0.6667, 1.0, 0.4776], ["Si", 0.8333, 0.3333, 0.4776], ["Si", 0.0, 0.6667, 0.4776], ["Si", 0.0, 0.1667, 0.4776], ["C", 0.1667, 0.6667, 0.4642], ["C", 0.3333, 0.0, 0.4642], ["C", 0.1667, 0.1667, 0.4642], ["C", 0.3333, 0.5, 0.4642], ["C", 0.5, 0.8333, 0.4642], ["C", 0.5, 0.3333, 0.4642], ["C", 0.6667, 0.6667, 0.4642], ["C", 0.8333, 0.0, 0.4642], ["C", 0.6667, 0.1667, 0.4642], ["C", 0.8333, 0.5, 0.4642], ["C", 0.0, 0.8333, 0.4642], ["C", 0.0, 0.3333, 0.4642], ["Si", 0.1667, 0.6667, 0.4238], ["Si", 0.3333, 0.0, 0.4238], ["Si", 0.1667, 0.1667, 0.4238], ["Si", 0.3333, 0.5, 0.4238], ["Si", 0.5, 0.8333, 0.4238], ["Si", 0.5, 0.3333, 0.4238], ["Si", 0.6667, 0.6667, 0.4238], ["Si", 0.8333, 0.0, 0.4238], ["Si", 0.6667, 0.1667, 0.4238], ["Si", 0.8333, 0.5, 0.4238], ["Si", 0.0, 0.8333, 0.4238], ["Si", 0.0, 0.3333, 0.4238], ["C", 1.0, 0.5, 0.4105], ["C", 0.1667, 0.8333, 0.4105], ["C", 0.0, 0.0, 0.4105], ["C", 0.1667, 0.3333, 0.4105], ["C", 0.3333, 0.6667, 0.4105], ["C", 0.3333, 0.1667, 0.4105], ["C", 0.5, 0.5, 0.4105], ["C", 0.6667, 0.8333, 0.4105], ["C", 0.5, 1.0, 0.4105], ["C", 0.6667, 0.3333, 0.4105], ["C", 0.8333, 0.6667, 0.4105], ["C", 0.8333, 0.1667, 0.4105], ["Si", 1.0, 0.5, 0.3701], ["Si", 0.1667, 0.8333, 0.3701], ["Si", 0.0, 0.0, 0.3701], ["Si", 0.1667, 0.3333, 0.3701], ["Si", 0.3333, 0.6667, 0.3701], ["Si", 0.3333, 0.1667, 0.3701], ["Si", 0.5, 0.5, 0.3701], ["Si", 0.6667, 0.8333, 0.3701], ["Si", 0.5, 1.0, 0.3701], ["Si", 0.6667, 0.3333, 0.3701], ["Si", 0.8333, 0.6667, 0.3701], ["Si", 0.8333, 0.1667, 0.3701], ["C", 0.1667, 0.6667, 0.3566], ["C", 0.3333, 0.0, 0.3566], ["C", 0.1667, 0.1667, 0.3566], ["C", 0.3333, 0.5, 0.3566], ["C", 0.5, 0.8333, 0.3566], ["C", 0.5, 0.3333, 0.3566], ["C", 0.6667, 0.6667, 0.3566], ["C", 0.8333, 0.0, 0.3566], ["C", 0.6667, 0.1667, 0.3566], ["C", 0.8333, 0.5, 0.3566], ["C", 0.0, 0.8333, 0.3566], ["C", 0.0, 0.3333, 0.3566], ["H", 0.1667, 0.6667, 0.3338], ["H", 0.3333, 0.0, 0.3338], ["H", 0.1667, 0.1667, 0.3338], ["H", 0.3333, 0.5, 0.3338], ["H", 0.5, 0.8333, 0.3338], ["H", 0.5, 0.3333, 0.3338], ["H", 0.6667, 0.6667, 0.3338], ["H", 0.8333, 0.0, 0.3338], ["H", 0.6667, 0.1667, 0.3338], ["H", 0.8333, 0.5, 0.3338], ["H", 0.0, 0.8333, 0.3338], ["H", 0.0, 0.3333, 0.3338], ["Si", 0.0043, 0.4996, 0.9973], ["Si", 0.1658, 0.833, 0.9999], ["Si", 0.9987, 0.0015, 0.0013], ["Si", 0.1682, 0.3359, 0.9999], ["Si", 0.3386, 0.6717, 0.9987], ["Si", 0.3317, 0.1644, 0.0015], ["Si", 0.4971, 0.4967, 0.9986], ["Si", 0.6681, 0.8287, 0.0022], ["Si", 0.5008, 0.0042, 0.9988], ["Si", 0.6688, 0.3385, 0.0023], ["Si", 0.8339, 0.6689, 0.9986], ["Si", 0.8263, 0.1608, 0.0005], ["C", 0.1683, 0.6668, 0.012], ["C", 0.3328, 0.9991, 0.0134], ["C", 0.1665, 0.1678, 0.0139], ["C", 0.3344, 0.5028, 0.0128], ["C", 0.5023, 0.8363, 0.0133], ["C", 0.4978, 0.3325, 0.0137], ["C", 0.6646, 0.6607, 0.0133], ["C", 0.8336, 0.9989, 0.0145], ["C", 0.666, 0.1691, 0.0144], ["C", 0.8396, 0.5048, 0.0126], ["C", 0.9995, 0.8348, 0.0132], ["C", 0.9981, 0.3314, 0.0123], ["Si", 0.1667, 0.6663, 0.0529], ["Si", 0.3336, 0.9998, 0.0537], ["Si", 0.1664, 0.1668, 0.054], ["Si", 0.3338, 0.5009, 0.0533], ["Si", 0.4999, 0.8338, 0.0535], ["Si", 0.4992, 0.3331, 0.0539], ["Si", 0.6657, 0.6646, 0.0536], ["Si", 0.8338, 0.0001, 0.0543], ["Si", 0.6665, 0.1667, 0.054], ["Si", 0.8356, 0.5014, 0.0532], ["Si", 0.9995, 0.8334, 0.0536], ["Si", 0.9994, 0.3333, 0.0532], ["C", 0.1667, 0.5, 0.0671], ["C", 0.3333, 0.8333, 0.0671], ["C", 0.1667, 1.0, 0.0671], ["C", 0.3333, 0.3333, 0.0671], ["C", 0.5, 0.6667, 0.0671], ["C", 0.5, 0.1667, 0.0671], ["C", 0.6667, 0.5, 0.0671], ["C", 0.8333, 0.8333, 0.0671], ["C", 0.6667, 1.0, 0.0671], ["C", 0.8333, 0.3333, 0.0671], ["C", 0.0, 0.6667, 0.0671], ["C", 0.0, 0.1667, 0.0671], ["Si", 0.1667, 0.5, 0.1075], ["Si", 0.3333, 0.8333, 0.1075], ["Si", 0.1667, 1.0, 0.1075], ["Si", 0.3333, 0.3333, 0.1075], ["Si", 0.5, 0.6667, 0.1075], ["Si", 0.5, 0.1667, 0.1075], ["Si", 0.6667, 0.5, 0.1075], ["Si", 0.8333, 0.8333, 0.1075], ["Si", 0.6667, 1.0, 0.1075], ["Si", 0.8333, 0.3333, 0.1075], ["Si", 0.0, 0.6667, 0.1075], ["Si", 0.0, 0.1667, 0.1075], ["C", 0.1667, 0.6667, 0.121], ["C", 0.3333, 0.0, 0.121], ["C", 0.1667, 0.1667, 0.121], ["C", 0.3333, 0.5, 0.121], ["C", 0.5, 0.8333, 0.121], ["C", 0.5, 0.3333, 0.121], ["C", 0.6667, 0.6667, 0.121], ["C", 0.8333, 0.0, 0.121], ["C", 0.6667, 0.1667, 0.121], ["C", 0.8333, 0.5, 0.121], ["C", 0.0, 0.8333, 0.121], ["C", 0.0, 0.3333, 0.121], ["Si", 0.1667, 0.6667, 0.1613], ["Si", 0.3333, 0.0, 0.1613], ["Si", 0.1667, 0.1667, 0.1613], ["Si", 0.3333, 0.5, 0.1613], ["Si", 0.5, 0.8333, 0.1613], ["Si", 0.5, 0.3333, 0.1613], ["Si", 0.6667, 0.6667, 0.1613], ["Si", 0.8333, 0.0, 0.1613], ["Si", 0.6667, 0.1667, 0.1613], ["Si", 0.8333, 0.5, 0.1613], ["Si", 0.0, 0.8333, 0.1613], ["Si", 0.0, 0.3333, 0.1613], ["C", 1.0, 0.5, 0.1746], ["C", 0.1667, 0.8333, 0.1746], ["C", 0.0, 0.0, 0.1746], ["C", 0.1667, 0.3333, 0.1746], ["C", 0.3333, 0.6667, 0.1746], ["C", 0.3333, 0.1667, 0.1746], ["C", 0.5, 0.5, 0.1746], ["C", 0.6667, 0.8333, 0.1746], ["C", 0.5, 1.0, 0.1746], ["C", 0.6667, 0.3333, 0.1746], ["C", 0.8333, 0.6667, 0.1746], ["C", 0.8333, 0.1667, 0.1746], ["Si", 1.0, 0.5, 0.215], ["Si", 0.1667, 0.8333, 0.215], ["Si", 0.0, 0.0, 0.215], ["Si", 0.1667, 0.3333, 0.215], ["Si", 0.3333, 0.6667, 0.215], ["Si", 0.3333, 0.1667, 0.215], ["Si", 0.5, 0.5, 0.215], ["Si", 0.6667, 0.8333, 0.215], ["Si", 0.5, 1.0, 0.215], ["Si", 0.6667, 0.3333, 0.215], ["Si", 0.8333, 0.6667, 0.215], ["Si", 0.8333, 0.1667, 0.215], ["C", 0.1667, 0.6667, 0.2285], ["C", 0.3333, 0.0, 0.2285], ["C", 0.1667, 0.1667, 0.2285], ["C", 0.3333, 0.5, 0.2285], ["C", 0.5, 0.8333, 0.2285], ["C", 0.5, 0.3333, 0.2285], ["C", 0.6667, 0.6667, 0.2285], ["C", 0.8333, 0.0, 0.2285], ["C", 0.6667, 0.1667, 0.2285], ["C", 0.8333, 0.5, 0.2285], ["C", 0.0, 0.8333, 0.2285], ["C", 0.0, 0.3333, 0.2285], ["H", 0.1667, 0.6667, 0.2514], ["H", 0.3333, 0.0, 0.2514], ["H", 0.1667, 0.1667, 0.2514], ["H", 0.3333, 0.5, 0.2514], ["H", 0.5, 0.8333, 0.2514], ["H", 0.5, 0.3333, 0.2514], ["H", 0.6667, 0.6667, 0.2514], ["H", 0.8333, 0.0, 0.2514], ["H", 0.6667, 0.1667, 0.2514], ["H", 0.8333, 0.5, 0.2514], ["H", 0.0, 0.8333, 0.2514], ["H", 0.0, 0.3333, 0.2514], ["Ca", 0.0365, 0.6877, 0.8694], ["Ca", 0.2041, 0.1333, 0.7634], ["N", 0.7184, 0.455, 0.7953], ["O", 0.3717, 0.6574, 0.7731], ["O", 0.7802, 0.2339, 0.8116], ["O", 0.0078, 0.2768, 0.6713], ["Al", 0.3039, 0.2196, 0.6989], ["O", 0.1601, 0.075, 0.6829], ["N", 0.855, 0.9801, 0.8084], ["O", 0.3486, 0.6791, 0.9639], ["Al", 0.2198, 0.1179, 0.8906], ["N", 0.2572, 0.5701, 0.9094], ["N", 0.8321, 0.6641, 0.6232], ["O", 0.8495, 0.4931, 0.6759], ["O", 0.007, 0.0158, 0.9638], ["O", 0.1242, 0.9763, 0.9145], ["N", 0.3386, 0.6709, 0.6201], ["Al", 0.6373, 0.9509, 0.9515], ["Ca", 0.4446, 0.4937, 0.8857], ["Al", 0.9633, 0.5507, 0.707], ["N", 0.7324, 0.147, 0.8694], ["N", 0.0007, 0.2731, 0.9167], ["O", 0.1594, 0.3494, 0.6194], ["Ca", 0.0854, 0.8572, 0.6709], ["Al", 0.3289, 0.3213, 0.948], ["O", 0.4947, 0.7682, 0.822], ["N", 0.5166, 0.2146, 0.8264], ["Al", 0.8122, 0.6567, 0.8032], ["O", 0.0184, 0.2716, 0.8267], ["Al", 0.1616, 0.9916, 0.95], ["O", 0.6568, 0.8916, 0.7567], ["Al", 0.3745, 0.8109, 0.8407], ["O", 0.4644, 0.3374, 0.677], ["N", 0.5826, 0.8599, 0.9171], ["Al", 0.8345, 0.5075, 0.6392], ["Al", 0.5795, 0.9842, 0.6929], ["O", 0.4248, 0.6406, 0.718], ["N", 0.7071, 0.8272, 0.8644], ["O", 0.6673, 0.6984, 0.7997], ["O", 0.3102, 0.1577, 0.9651], ["Al", 0.1542, 0.3956, 0.6926], ["Ca", 0.5798, 0.6418, 0.685], ["Ca", 0.8333, 0.516, 0.9345], ["N", 0.6622, 0.3345, 0.6244], ["Ca", 0.1748, 0.457, 0.7537], ["O", 0.0259, 0.7341, 0.714], ["Al", 0.4835, 0.3278, 0.6394], ["N", 0.4281, 0.8908, 0.721], ["Al", 0.5574, 0.41, 0.8211], ["Al", 0.8748, 0.2931, 0.8452], ["Al", 0.6363, 0.245, 0.7951], ["N", 0.5179, 0.0195, 0.9625], ["O", 0.7416, 0.0843, 0.7119], ["Al", 0.9859, 0.1767, 0.9488], ["O", 0.251, 0.4017, 0.8596], ["N", 0.1675, 0.3279, 0.9628], ["Al", 0.1651, 0.4983, 0.8735], ["N", 0.5784, 0.1353, 0.7619], ["Al", 0.3475, 0.7224, 0.6931], ["O", 0.1048, 0.5065, 0.7117], ["Al", 0.6426, 0.9415, 0.8809], ["Al", 0.0343, 0.8288, 0.7448], ["Al", 0.3997, 0.0225, 0.7425], ["Al", 0.6513, 0.1636, 0.6368], ["Al", 0.8898, 0.1636, 0.8014], ["O", 0.221, 0.6544, 0.8509], ["N", 0.9652, 0.4353, 0.8718], ["Al", 0.7662, 0.6923, 0.8641], ["O", 0.8272, 0.4529, 0.7331], ["Al", 0.8569, 0.2782, 0.8974], ["O", 0.6733, 0.3451, 0.9677], ["Al", 0.4758, 0.7744, 0.7444], ["Al", 0.542, 0.1253, 0.861], ["Al", 0.4709, 0.6197, 0.7992], ["Al", 0.3976, 0.7235, 0.9282], ["Al", 0.9993, 0.9654, 0.8315], ["O", 0.7225, 0.2838, 0.9182], ["N", 0.8065, 0.1358, 0.9635], ["O", 0.5267, 0.9948, 0.6189], ["O", 0.6668, 0.8302, 0.619], ["Al", 0.8233, 0.8233, 0.6366], ["O", 0.8325, 0.6641, 0.8969], ["O", 0.2986, 0.5115, 0.6702], ["O", 0.2105, 0.3048, 0.717], ["N", 0.9168, 0.761, 0.8355], ["Ca", 0.1699, 0.7331, 0.7912], ["O", 0.0815, 0.0902, 0.8645], ["Al", 0.8417, 0.9515, 0.7681], ["O", 0.3525, 0.1018, 0.8694], ["O", 0.6785, 0.8289, 0.9676], ["Ca", 0.8164, 0.8152, 0.9293], ["O", 0.8809, 0.1498, 0.7642], ["O", 0.0167, 0.4953, 0.9616], ["O", 0.3848, 0.1686, 0.7262], ["O", 0.4786, 0.4707, 0.9637], ["O", 0.6173, 0.5198, 0.8523], ["O", 0.823, 0.8269, 0.673], ["O", 0.0293, 0.5026, 0.7778], ["O", 0.1656, 0.8177, 0.6202], ["Al", 0.3203, 0.0782, 0.8295], ["Ca", 0.9441, 0.0485, 0.6991], ["Al", 0.1252, 0.4448, 0.9369], ["O", 0.1617, 0.8465, 0.9654], ["Al", 0.7043, 0.0814, 0.7482], ["N", 0.5227, 0.8216, 0.6717], ["O", 0.4803, 0.9342, 0.8664], ["O", 0.5985, 0.1314, 0.6716], ["O", 0.3533, 0.1719, 0.6211], ["N", 0.977, 0.9602, 0.7449], ["Al", 0.1603, 0.2438, 0.8392], ["Al", 0.9953, 0.3232, 0.6371], ["Al", 0.8702, 0.5015, 0.7688], ["O", 0.8356, 0.6777, 0.964], ["Ca", 0.6348, 0.2987, 0.7076], ["O", 0.3245, 0.282, 0.9116], ["N", 0.0028, 0.4978, 0.6241], ["O", 0.2073, 0.7207, 0.6712], ["N", 0.1794, 0.1108, 0.8145], ["N", 0.4796, 0.4838, 0.623], ["Al", 0.3275, 0.4998, 0.6345], ["O", 0.9701, 0.9776, 0.6204], ["O", 0.301, 0.9051, 0.8227], ["Al", 0.6891, 0.8386, 0.826], ["O", 0.9399, 0.6988, 0.7737], ["Al", 0.5097, 0.8282, 0.6347], ["Al", 0.6679, 0.1984, 0.9508], ["Al", 0.1768, 0.6731, 0.6359], ["O", 0.2218, 0.9216, 0.7587], ["O", 0.4185, 0.4385, 0.8051], ["O", 0.8254, 0.1842, 0.621]]}, "definitions": "The barrier for holes is the channel's valence edge less the insulator's, and that for electrons is the insulator's conduction edge less the channel's. By our own rule, the glass's valence edge passes over one filled level for every 20 anions, which in oxides usually puts it 0.2 to 0.7 eV under the highest, and with nitrogen can put it further. Its conduction edge passes over up to as many empty levels that are spread over fewer than ten atoms.", "run_times": ["r²SCAN and HSE06 on the channel's crystal (8 atoms): 8 s on 16 vCPUs (Intel Xeon).", "melt, quench and vibrations of the glass with PET-MAD, 6 runs (122 atoms): 1,854 to 3,709 s each on 4 vCPUs (AMD EPYC).", "r²SCAN relaxation of the glass in the DFT code, 6 runs (122 atoms): 168 to 503 s each on 16 vCPUs (AMD EPYC, Intel Xeon).", "levels of the glass in the DFT code, once with HSE06 and twice with dielectric-dependent PBE0, 6 runs (122 atoms): 201 to 718 s each on 16 vCPUs (Intel Xeon).", "melt and quench of the insulator on the channel with PET-MAD, 10 runs (298 atoms): 1,309 to 1,564 s each on 16 vCPUs (AMD EPYC).", "r²SCAN relaxation of the stack in the DFT code, 10 runs (394 atoms): 174 to 1,010 s each on 16 vCPUs (AMD EPYC, Intel Xeon)."]}